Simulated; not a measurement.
{"formula": "Cu2ZnSnS4", "space_group": "P-42m", "property": "lattice thermal conductivity", "of": {"temperature_K": 600}, "method": {"name": "the phonons' Boltzmann equation with three-phonon, four-phonon and isotope scattering, and wave-like tunnelling between branches, on forces from r²SCAN", "program": "The DFT code, phono3py 4.13 and FourPhonon 1.3, with our own scripts for the force constants", "known_error": "In our tests near 300 K, some in PBEsol, crystals that were too anharmonic for this method or had imaginary modes came out at 0.3 to 4 times the measured value."}, "notes": ["The crystal is taken as perfectly ordered, and any mixing of its elements on one kind of site, as in a solid solution, would usually lower the conductivity, and greatly if their masses differ widely.", "Wavevectors q are in the reciprocal axes of the conventional cell.", "The values leave out spin–orbit coupling.", "The remaining notes are on the crystal's structure and ground state.", "r²SCAN puts Cu's and Ag's filled d levels too high, so such a compound's gap is typically 0.6 to 1.1 eV too narrow, and can close."], "caution": "Some of these results are doubtful; see the notes after them.", "values": {"conductivity_W_per_m_K": null}, "structure": {"cell": {"a": 5.405, "c": 5.426}, "sites": [["Cu", "2e", 0.5, 0, 0], ["Zn", "1b", 0.5, 0.5, 0.5], ["Sn", "1c", 0, 0, 0.5], ["S", "4n", 0.2578, 0.2578, 0.2345]], "relaxed_in": "r²SCAN", "starting_structure": "a calculated one from the Open Quantum Materials Database"}, "ground_state": {"method": "r²SCAN", "program": "dft", "energy_above_hull_meV_per_atom": 6, "magnetic_order": "none"}, "notes_on_the_results": {"notes": ["The conductivity isn't settled, since in displacements as large as thermal motion's at 600 K the cubic forces are 30.5% of the harmonic ones, and we trust force constants of the lattice at rest only up to 30%. Its phonons' widths are on average 4.9% of their frequencies. The fitted force constants give no imaginary phonon.", "The solution itself came to 4.19 W/(m K), as a mean over directions. That and the figures below may be far off, and count as no values. In our tests, crystals that were too anharmonic mostly came out at 0.4 to 0.9 times their measured conductivities, but CuI at 4 times. The force constants were fitted to the forces in 140 randomly displaced supercells, without the long-range forces of Born charges, for which the crystal's gap in r²SCAN is too narrow.", "By direction, the solution came to 4.38 W/(m K) in the plane of a and b, and 3.82 along c.", "The heat capacity is 2.04 MJ/(m³ K). In displacements as large as classical thermal motion's, the cubic forces are 30% of the harmonic ones. The strongest bonds set that figure, which says little of a loosely held atom. Over all the modes, most of which carry little heat, the phonons' widths are on average 4.9% of their frequencies, and would be 3.2% without four-phonon scattering. Four-phonon collisions make 29% of the scattering of those that carry the heat.", "Half of the heat is carried by phonons below 40 cm⁻¹, and nine tenths below 84, in a spectrum that reaches 367 and whose widest gap runs from 164 to 235. Half is carried by free paths of over 68 nm, in modes that hold 0.51% of the heat capacity. Half is carried by phonons that are faster than 2.6 km/s, and half by those that live longer than 27 ps. These medians follow whichever modes still carry the heat, so more scattering can raise them.", "By frequency, in steps of 20 cm⁻¹ from zero, the shares of the heat are 15, 33, 30, 11, 5 and 3%, with 3% above 120. By branch, counted from the lowest at each wavevector, the first 6 carry 36, 29, 20, 1, 2 and 2%, and the other 18 together 9%.", "These are the 8 modes with the largest shares of the heat on this mesh of 1,331 wavevectors, each with its number of equivalent wavevectors, its frequency, speed and lifetime, and their joint share: branch 3 at q = (1/11, 0, 0), ×4, 26 cm⁻¹, 4.6 km/s, 75 ps, 5.8%; branch 3 at q = (1/11, 0, 1/11), ×8, 41 cm⁻¹, 4.9 km/s, 29 ps, 4.4%; branch 2 at q = (1/11, 0, 0), ×4, 18 cm⁻¹, 3.0 km/s, 120 ps, 4.0%; branch 1 at q = (1/11, 0, 0), ×4, 17 cm⁻¹, 3.0 km/s, 120 ps, 3.7%; branch 1 at q = (1/11, 0, 1/11), ×8, 16 cm⁻¹, 2.0 km/s, 130 ps, 3.1%; branch 2 at q = (1/11, 0, 1/11), ×8, 24 cm⁻¹, 3.0 km/s, 55 ps, 3.0%; branch 3 at q = (0, 0, 1/11), ×2, 26 cm⁻¹, 4.7 km/s, 65 ps, 2.6%; branch 3 at q = (1/11, 1/11, 0), ×4, 41 cm⁻¹, 4.9 km/s, 27 ps, 2.0%. The modes nearest Γ also stand for the longer waves that the mesh misses, so their shares, and those of the lowest frequencies, depend on the mesh. The four-phonon rates are sampled at random, so the lifetime and share of a mode that is scattered mostly that way can be far off.", "It would be 43% higher without four-phonon scattering, the same with one isotope of each element, and the same by relaxation times. Tunnelling between modes gives 4% of it, or 0.18 W/(m K), which is left out of the shares of the heat above. Our own correction for the longest sound waves, which phono3py's mesh samples poorly, gives 15% of the conductivity. In grains of 100 nm, whose walls scatter every phonon, it is 2.42 W/(m K), or 58% as much. That includes 0.18 W/(m K) of tunnelling, which was calculated again with the walls' scattering added to the modes' widths. Of the heat in those grains, tunnelling aside, half is carried below 51 cm⁻¹ and nine tenths below 102, and the lowest three branches carry 75%. With tunnelling, the conductivity within such a grain is 2.54 W/(m K) along a, 2.54 along b and 2.18 along c. Tunnelling isn't calculated again for the mean values without four-phonon scattering and with one isotope of each element, but is held at 0.18 W/(m K).", "By the fitted force constants, the lowest optical mode at Γ is 70 cm⁻¹, moving the atoms mostly along c, with 87% of its kinetic energy on Cu and 13% on S; and the lowest mode of the waves that double the cell, at A, is 59 cm⁻¹, moving the atoms mostly perpendicular to c, with 77% of its kinetic energy on Cu and 23% on S. A mode can be low because its atoms are heavy, so these shares needn't show which atom is held most loosely.", "At 600 K its phonons are strongly damped. Heat then also shifts their frequencies, which is left out, and can change the value by a third or more.", "A separate calculation of its harmonic spectrum, by frozen waves, found no imaginary mode at its own wavevectors."]}, "run_times": {"this_property": ["Drawing of randomly displaced supercells: 1 s on 4 vCPUs (AMD EPYC).", "r²SCAN single point, 144 runs: from 10 s (24 atoms, 40 k-points) to 42 s (40 atoms, 40 k-points) on 16 vCPUs, summing to 44 min.", "phono3py and FourPhonon, phonon Boltzmann transport with three-phonon scattering and randomly sampled four-phonon processes, after a fit of force constants to given forces (8 atoms, 1,331 three-phonon q-points): 3.5 min on 16 vCPUs (AMD EPYC).", "Together these used 13 vCPU-hours."]}}